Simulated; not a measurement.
{"formula": "Ti5NbSn2", "space_group": "I4/mmm", "property": "relaxed structure and formation energy", "method": {"name": "r²SCAN", "program": "dft", "known_error": "On alloys and other crystals with few anions or none in our tests, it missed measured formation enthalpies by 0.05 eV per atom and volumes by 1.5% on average. Its competing phases and elements may have used any of our builds. Put on one zero, their energies agreed within 0.13 meV per atom in nine of ten, but about one magnetic run in fifty ended in another state."}, "notes": ["A learned potential took the relaxation's first steps, and DFT finished it. No distortion of lower symmetry was looked for, except any that an order of spins or orbitals brings, so the crystal may be unstable against one.", "The values with spin–orbit coupling rest on a further run, with no atom moved and the spins started along c. All the others leave it out.", "The hull is built from a list of measured and predicted phases of these elements, in the same method. Most of those were relaxed by a learned potential and then loosely by DFT, which in a few left the potential's cell as it was.", "In our tests the cohesive energies of 22 transition metals missed by 0.4 eV per atom on average, and a compound carries its elements' errors in proportion.", "The states at the Fermi level are averaged over about 0.1 eV.", "A label such as Ti1 counts that element's sites, in the structure's order.", "The formation energy is relative to ω-Ti (lower in r²SCAN than its usual form), bcc Nb and grey Sn.", "r²SCAN puts grey tin, the reference for Sn, about 0.1 eV per atom too far below white tin, the metal (against the real difference in Mehl et al., arXiv:2010.07168). So a metal's formation energy can be about 0.1 eV too high for each Sn atom, as our fit to measured intermetallics also finds, with a wide scatter. That changes its energy above the hull only where elemental Sn is a competing phase.", "r²SCAN can give a metal moments that are too large, or that the real one lacks, and can choose the wrong order."], "structure": {"cell": {"a": 4.872, "c": 12.255}, "sites": [["Ti", "2a", 0, 0, 0], ["Ti", "8g", 0, 0.5, 0.1181], ["Nb", "2b", 0, 0, 0.5], ["Sn", "4e", 0, 0, 0.2501]], "relaxed_in": "r²SCAN", "before_relaxation": {"source": "a calculated one from the Alexandria database", "space_group": "I4/mmm", "cell": {"a": 4.875, "c": 12.276}, "sites": [["Ti", "2a", 0, 0, 0], ["Ti", "8g", 0, 0.5, 0.1167], ["Nb", "2b", 0, 0, 0.5], ["Sn", "4e", 0, 0, 0.2495]]}}, "values": {"formation_energy_eV_per_atom": -0.269, "energy_above_hull_meV_per_atom": 82, "cohesive_energy_eV_per_atom": 4.82, "band_gap_eV": 0.0, "states_at_fermi_level_per_eV_per_atom": 0.75, "unenhanced_sommerfeld_coefficient_mJ_per_K2_per_mol_of_atoms": 1.78, "density_g_per_cm3": 6.5, "volume_Å3_per_atom": 18.18, "magnetic_order": "antiferromagnetic", "kind_of_order_is_decided_in_this_method": true, "net_moment_μB_per_formula_unit": 0.0, "formation_energy_with_spin_orbit_eV_per_atom": -0.269, "band_gap_with_spin_orbit_eV": 0.0, "states_at_fermi_level_with_spin_orbit_per_eV_per_atom": 0.76, "dimensions_of_bonding": 3, "is_polar": false, "nearest_neighbours_Å": {"Ti–Nb": 2.83, "Ti–Ti": 2.83, "Ti–Sn": 2.92}, "neighbours": {"Ti1": "8 Ti at 2.83 Å, 2 Sn at 3.06 Å and 4 Nb at 3.44 Å", "Ti2": "8 Ti at 2.83 to 3.44 Å, 2 Nb at 2.83 Å and 4 Sn at 2.92 Å", "Nb": "12 Ti (8 at 2.83 and 4 at 3.44 Å) and 2 Sn at 3.06 Å", "Sn": "9 Ti (8 at 2.92 and 1 at 3.06 Å), 1 Nb at 3.06 Å and 4 Sn at 3.44 Å"}, "lowest_mixture_of_other_formulas": [{"formula": "Ti2NbSn", "space_group": "Cmcm", "share_of_atoms": 0.5, "formation_energy_eV_per_atom": -0.358, "structure_is_from": "OQMD"}, {"formula": "Ti3Sn", "space_group": "Pm-3n", "share_of_atoms": 0.5, "formation_energy_eV_per_atom": -0.344, "structure_is_by_analogy": true}], "energy_above_that_mixture_meV_per_atom": 82}, "notes_on_the_results": {"notes": ["Another structure of this formula, one from OQMD in space group P-4m2, lies 53 meV per atom below the crystal. That structure has a formation energy of −0.322 eV per atom and 18.3 Å³ per atom, and is listed with 8 atoms in its primitive cell. On its own mesh of k-points, that structure's gap is zero in r²SCAN."]}, "run_times": {"relaxation_and_ground_state": ["The learned potential PET-MAD, first guess at the structure, which DFT may not use (8 atoms): 12 s on 4 vCPUs (AMD EPYC).", "r²SCAN single point, 5 runs: from 13 s (8 atoms, 288 k-points, light settings) to 47 s (16 atoms, 144 k-points, spin-polarised, light settings) on 4 vCPUs (Intel Xeon), summing to 2.4 min.", "r²SCAN single point, 5 runs (spin-polarised): from 20 s (16 atoms, 144 k-points, light settings) to 54 s (16 atoms, 288 k-points) on 16 vCPUs (Intel Xeon), summing to 2.4 min.", "r²SCAN relaxation, 2 runs (spin-polarised): 20 s (8 atoms, 256 k-points, 6 steps) and 46 s (16 atoms, 128 k-points, 4 steps) on 16 vCPUs (Intel Xeon).", "r²SCAN single point with band energies (16 atoms, 288 k-points, bands at 137 k-points, spin-polarised): 1.8 min on 16 vCPUs (Intel Xeon).", "r²SCAN single point with density of states (16 atoms, 90 k-points, 720-point k-mesh for the density of states, spin-polarised): 56 s on 16 vCPUs (Intel Xeon).", "r²SCAN+SOC single point with density of states (16 atoms, 90 k-points, 720-point k-mesh for the density of states): 2.8 min on 16 vCPUs (Intel Xeon).", "Together these used 2.6 vCPU-hours."]}}